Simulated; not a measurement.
{"formula": "Sr2MnWO6", "space_group": "Fm-3m", "property": "altermagnetism and spin splitting", "method": {"name": "r²SCAN+U (U = 1.7 eV on Mn and 3 eV on W)", "program": "dft", "known_error": "Its classing of a given order agreed with a second analysis for all 137 antiferromagnets in our tests, so it is as sure as the calculated order and structure."}, "notes": ["In the calculated order, spins are opposed in half of the Mn–Mn pairs at 5.70 Å and in all at 8.05 Å. The real crystal's pattern can be another.", "The values leave out spin–orbit coupling.", "The remaining notes are on the crystal's structure and ground state.", "In our tests on oxides of divalent Mn or Ni, the gap in r²SCAN with a U was mostly too narrow, by up to 1.8 eV.", "r²SCAN+U can choose the wrong magnetic order, or give one to a crystal that really has none."], "structure": {"cell": {"a": 8.054}, "sites": [["Sr", "8c", 0.25, 0.25, 0.25], ["Mn", "4a", 0, 0, 0], ["W", "4b", 0.5, 0.5, 0.5], ["O", "24e", 0.2625, 0, 0]], "relaxed_in": "r²SCAN+U (U = 1.7 eV on Mn and 3 eV on W)", "starting_structure": "a calculated one from the Materials Project"}, "values": {"is_altermagnet": false, "largest_spin_moment_within_a_sphere_μB": 4.15}, "measured": ["Measured on Sr2MnWO6 (P21/c): ordered moment 4.54 μB (for Mn, 2.4 K, neutron powder diffraction)."], "ground_state": {"method": "r²SCAN+U", "program": "dft", "energy_above_hull_meV_per_atom": 28, "magnetic_order": "antiferromagnetic"}, "notes_on_the_results": {"notes": ["It isn't an altermagnet, since a translation takes one spin's atoms to the other's, which makes the two spins' bands the same at every k-point. None of the orders that were searched is one.", "The remaining notes are on the crystal's structure and ground state.", "The crystal lies 28 meV per atom above another structure of this formula, a measured one (COD 1532958) in space group P2_1/c."]}}